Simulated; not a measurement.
{"formula": "Sn4TeS3", "space_group": "Pm", "property": "lattice thermal conductivity", "of": {"temperature_K": 600}, "method": {"name": "the phonons' Boltzmann equation with three-phonon, four-phonon and isotope scattering, and wave-like tunnelling between branches, on forces from r²SCAN+rVV10", "program": "The DFT code, phono3py 4.13 and FourPhonon 1.3, with our own scripts for the force constants", "known_error": "In our tests near 300 K, some in PBEsol, crystals that were too anharmonic for this method or had imaginary modes came out at 0.3 to 4 times the measured value."}, "notes": ["Te and S are ordered here on sites with like surroundings, over which a real sample may mix them at random. The conductivity is the ordered model's. Scattering by disorder is left out, so the disordered alloy's may be several times lower, above all where it mixes unlike masses.", "An element's sites are numbered in the order in which the structure lists them.", "Wavevectors q are in the reciprocal axes of the conventional cell.", "The values leave out spin–orbit coupling.", "The remaining notes are on the crystal's structure and ground state.", "Without spin–orbit coupling, a narrow gap in r²SCAN+rVV10 of a compound of Sb, Te, Hg or Tl can be too wide as well as too narrow."], "caution": "Some of these results are doubtful; see the notes after them.", "structure": {"cell": {"a": 4.664, "b": 4.065, "c": 11.295, "beta": 90.16}, "sites": [["Sn", "1a", 0, 0, 0], ["Sn", "1a", 0.1955, 0, 0.4691], ["Sn", "1b", 0.4037, 0.5, 0.7254], ["Sn", "1b", 0.702, 0.5, 0.2116], ["Te", "1a", 0.8493, 0, 0.7415], ["S", "1a", 0.3414, 0, 0.2413], ["S", "1b", 0.351, 0.5, 0.9572], ["S", "1b", 0.8361, 0.5, 0.4359]], "relaxed_in": "r²SCAN+rVV10", "starting_structure": "a calculated one, made by putting other elements into a structure from the Materials Project or the Crystallography Open Database and relaxing it with the learned potential PET-OMat"}, "values": {"conductivity_W_per_m_K": null}, "ground_state": {"method": "r²SCAN+rVV10", "program": "dft", "energy_above_hull_meV_per_atom": 32, "magnetic_order": "none"}, "notes_on_the_results": {"notes": ["The conductivity isn't settled, since in displacements as large as thermal motion's at 600 K the cubic forces are 31.2% of the harmonic ones, and we trust force constants of the lattice at rest only up to 30%. Its phonons' widths are on average 6.5% of their frequencies. The fitted force constants give no imaginary phonon.", "Much of the heat would pass by tunnelling between modes, which this method overestimates in a crystal of weakly bound layers, chains or molecules. The solution itself came to 0.68 W/(m K), as a mean over directions. That and the figures below may be far off, and count as no values. In our tests, crystals that were too anharmonic mostly came out at 0.4 to 0.9 times their measured conductivities, but CuI at 4 times. The force constants were fitted to the forces in 178 randomly displaced supercells, with Born charges found by perturbation theory with r²SCAN.", "By direction, the solution came to 0.53 W/(m K) along a, 1.14 along b and 0.36 along c. The lowest isn't settled, since much of it is tunnelling between modes, which this method overestimates across weakly bound layers or chains.", "The heat capacity is 1.53 MJ/(m³ K). In displacements as large as classical thermal motion's, the cubic forces are 31% of the harmonic ones. The strongest bonds set that figure, which says little of a loosely held atom. Over all the modes, most of which carry little heat, the phonons' widths are on average 6.5% of their frequencies. Four-phonon collisions make 21% of the scattering of those that carry the heat.", "Half of the heat is carried by phonons below 36 cm⁻¹, and nine tenths below 96, in a spectrum that reaches 295 and whose widest gap runs from 158 to 174. Half is carried by free paths of over 4.2 nm, in modes that hold 1.8% of the heat capacity. Half is carried by phonons that are faster than 1.5 km/s, and half by those that live longer than 2.9 ps. These medians follow whichever modes still carry the heat, so more scattering can raise them.", "By frequency, in steps of 20 cm⁻¹ from zero, the shares of the heat are 27, 27, 18, 14, 6, 1, 1 and 1%, with 5% above 160. By branch, counted from the lowest at each wavevector, the first 6 carry 19, 21, 18, 4, 8 and 6%, and the other 18 together 23%.", "These are the 8 modes with the largest shares of the heat on this mesh of 1,275 wavevectors, each with its number of equivalent wavevectors, its frequency, speed and lifetime, and their joint share: branch 3 at q = (0, 1/17, 0), ×2, 18 cm⁻¹, 3.6 km/s, 30 ps, 3.9%; branch 3 at q = (1/15, 1/17, 0), ×4, 25 cm⁻¹, 3.5 km/s, 8.9 ps, 2.0%; branch 1 at q = (1/15, 1/17, 0), ×4, 8 cm⁻¹, 1.7 km/s, 32 ps, 1.8%; branch 3 at q = (0, 1/17, 1/5), ×4, 24 cm⁻¹, 3.0 km/s, 8.0 ps, 1.5%; branch 2 at q = (1/15, 0, 0), ×2, 12 cm⁻¹, 2.4 km/s, 25 ps, 1.4%; branch 1 at q = (0, 1/17, 0), ×2, 8 cm⁻¹, 1.8 km/s, 41 ps, 1.4%; branch 1 at q = (0, 0, 1/5), ×2, 11 cm⁻¹, 1.8 km/s, 31 ps, 1.4%; branch 2 at q = (0, 1/17, 0), ×2, 12 cm⁻¹, 2.5 km/s, 17 ps, 1.1%. The modes nearest Γ also stand for the longer waves that the mesh misses, so their shares, and those of the lowest frequencies, depend on the mesh. The four-phonon rates are sampled at random, so the lifetime and share of a mode that is scattered mostly that way can be far off.", "It would be 24% higher without four-phonon scattering, the same with one isotope of each element, and 3% lower by relaxation times, which treat every collision as resisting the flow. Tunnelling between modes gives 24% of it, or 0.16 W/(m K), which is left out of the shares of the heat above. Our own correction for the longest sound waves, which phono3py's mesh samples poorly, gives 8% of the conductivity. In grains of 100 nm, whose walls scatter every phonon, it is 0.61 W/(m K), or 90% as much. That includes 0.16 W/(m K) of tunnelling, which was calculated again with the walls' scattering added to the modes' widths. Of the heat in those grains, tunnelling aside, half is carried below 43 cm⁻¹ and nine tenths below 100, and the lowest three branches carry 54%. Tunnelling isn't calculated again for the mean values without four-phonon scattering and with one isotope of each element, but is held at 0.16 W/(m K).", "By the fitted force constants, the lowest optical mode at Γ is 37 cm⁻¹, moving the atoms mostly along a, with 78% of its kinetic energy on Sn (29% on Sn2 and 19% on Sn3), 11% on Te and 10% on S; and the lowest mode of the waves that double the cell, at q = (0, 0, 1/2), is 22 cm⁻¹, moving the atoms mostly along b, with 67% of its kinetic energy on Sn (22% on Sn3 and 21% on Sn1), 22% on Te and 11% on S. Under 40 cm⁻¹ the fit can be off by tens of cm⁻¹, and can hide a weak instability. A mode can be low because its atoms are heavy, so these shares needn't show which atom is held most loosely.", "At 600 K its phonons are strongly damped. Heat then also shifts their frequencies, which is left out, and can change the value by a third or more.", "A separate calculation of its harmonic spectrum, by frozen waves, found no imaginary mode at its own wavevectors."]}, "run_times": {"this_property": ["Drawing of randomly displaced supercells: 2 s on 4 vCPUs (AMD EPYC).", "r²SCAN+rVV10 single point, 144 runs: from 11 s (24 atoms, 12 k-points) to 2.5 min (32 atoms, 18 k-points) on 4 vCPUs, summing to 2.0 h.", "r²SCAN+rVV10 single point, 9 runs (40 atoms): from 3 s (16 k-points) to 4 s (18 k-points) on one H100 GPU, summing to 31 s.", "r²SCAN+rVV10 single point, 29 runs: from 6 s (24 atoms, 24 k-points) to 26 s (40 atoms, 24 k-points) on 16 vCPUs, summing to 7.0 min.", "r²SCAN DFPT permittivity and Born charges with their ground state (8 atoms, 100 k-points, 440-point k-mesh for the density and further k-points of its own for the field's response): 14 min on 4 vCPUs (Intel Xeon 6975P-C).", "phono3py and FourPhonon, phonon Boltzmann transport with three-phonon scattering and randomly sampled four-phonon processes, after a fit of force constants to given forces (8 atoms, 1,275 three-phonon q-points): 5.5 min on 16 vCPUs (AMD EPYC).", "Together these used 12 vCPU-hours and 31 s of an H100."]}}